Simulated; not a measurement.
{"series": "Cu on Si's site in 3C-SiC, at each charge, as a scatterer of heat", "what_changes": "the charge", "about": "These values are gathered from the members' own records, and the series may have further members that aren't given here. A pair of members is compared in the methods that have both. The methods disagree on it if two put it in opposite orders, each by more than any stated margin, and it's otherwise too close to tell if one is within that margin. Signs are counted likewise. A percentage is null where the mean size is within the margin. Agreement between methods doesn't show that they're right.", "quantities": [{"quantity": "the thermal resistivity that 1e20 defects per cm³ add at 300 K, in m K/kW", "methods_and_checks": ["Each value is from VASP's force constants in that method, our T-matrix for one defect, and phono3py's Boltzmann equation, with our own sum over the three lowest branches. HSE06 and PBEsol take part of their force constants from r²SCAN, so the three aren't independent. Scattering by free carriers is left out, and for dopants that give them the measured added resistivity is typically four times r²SCAN's. For other impurities r²SCAN's is typically off by a factor of 1.6, either way. Both missed our pass mark of 1.5. Defects nearly always lower the conductivity, so the tally of signs says little here."], "members": [{"member": "a charge of 0", "r²SCAN": 2.55, "HSE06": 2.63, "PBEsol": 2.81}, {"member": "a charge of −1", "note": "It's rough in r²SCAN, for a reason that its own record gives.", "r²SCAN": 6.5}]}, {"quantity": "the fall in the conductivity, as a mean over directions, at 300 K with 1e20 defects per cm³, in per cent", "methods_and_checks": ["Each value is from VASP's force constants in that method, our T-matrix for one defect, and phono3py's Boltzmann equation, with our own sum over the three lowest branches. HSE06 and PBEsol take part of their force constants from r²SCAN, so the three aren't independent. Scattering by free carriers is left out, and for dopants that give them the measured added resistivity is typically four times r²SCAN's. For other impurities r²SCAN's is typically off by a factor of 1.6, either way. Both missed our pass mark of 1.5. Defects nearly always lower the conductivity, so the tally of signs says little here."], "members": [{"member": "a charge of 0", "r²SCAN": 54.9, "HSE06": 57.6, "PBEsol": 56.5}, {"member": "a charge of −1", "note": "It's rough in r²SCAN, for a reason that its own record gives.", "r²SCAN": 75.6}]}, {"quantity": "the guest's mean stiffness against being moved alone, as a change in per cent from that of the atom that it replaces", "methods_and_checks": ["Each value is from VASP's force constants in that method, our T-matrix for one defect, and phono3py's Boltzmann equation, with our own sum over the three lowest branches. HSE06 and PBEsol take part of their force constants from r²SCAN, so the three aren't independent. Scattering by free carriers is left out, and for dopants that give them the measured added resistivity is typically four times r²SCAN's. For other impurities r²SCAN's is typically off by a factor of 1.6, either way. Both missed our pass mark of 1.5."], "members": [{"member": "a charge of 0", "r²SCAN": -60.0, "HSE06": -63.0, "PBEsol": -58.0}, {"member": "a charge of −1", "note": "It's rough in r²SCAN, for a reason that its own record gives.", "r²SCAN": -62.0}]}]}